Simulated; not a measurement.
{"formula": "Hf", "space_group": "P6/mmm", "property": "shifts of the vibrations at Γ with pressure", "method": {"name": "harmonic modes at Γ, from force constants by perturbation theory in r²SCAN, in cells with 2% less and more volume, with the shape and atoms relaxed", "program": "The DFT code, with our own scripts for the modes and their slopes", "known_error": "In our only test on a metal, Sb, the slope was nearly twice the measured one, while in 14 insulators without moments, half of 62 measured slopes, all under 10 cm⁻¹ per GPa, were met within 0.4."}, "notes": ["A Grüneisen parameter is −d ln ν/d ln V, and a slope is that times the frequency over the bulk modulus, both at zero pressure and 0 K.", "In our tests, two codes' Grüneisen parameters differed by up to 0.15 for lines above 170 cm⁻¹, and mostly by up to 0.4 for those from 90 to 150, and none under 90 was compared. For a line near 90 cm⁻¹ that pressure softens fast, they were −5.9 and −4.4.", "In our tests on 20 non-magnetic metals in r²SCAN, 1.5 times the k-points along each axis changed the highest line's Grüneisen parameter by 3% or less in 18, and by 10 and 14% in the other two.", "The k-points can move a metal's low modes far: in our tests a denser mesh raised one by half in one metal, and made a large imaginary one real in another.", "The values leave out spin–orbit coupling."], "caution": "Some of these results are doubtful; see the notes after them.", "structure": {"cell": {"a": 4.974, "c": 3.089}, "sites": [["Hf", "1a", 0, 0, 0], ["Hf", "2d", "1/3", "2/3", 0.5]], "relaxed_in": "r²SCAN", "starting_structure": "a calculated one from the Open Quantum Materials Database"}, "values": {"highest_mode_slope_cm-1_per_GPa": 1.2, "highest_mode_gruneisen_parameter": 1.2, "least_gruneisen_parameter_of_modes_from_50_cm-1": 0.4, "modes": [{"frequency_cm-1": 74, "symmetry": "B1g", "allowed_in": "neither Raman nor infrared", "gruneisen_parameter": 0.4, "slope_cm-1_per_GPa": 0.3}, {"frequency_cm-1": 84, "symmetry": "E1u", "allowed_in": "infrared", "gruneisen_parameter": 3.8, "slope_cm-1_per_GPa": 2.9}, {"frequency_cm-1": 117, "symmetry": "E2g", "allowed_in": "Raman", "gruneisen_parameter": 2.0, "slope_cm-1_per_GPa": 2.1}, {"frequency_cm-1": 118, "symmetry": "A2u", "allowed_in": "infrared", "gruneisen_parameter": 1.2, "slope_cm-1_per_GPa": 1.2}], "bulk_modulus_GPa": 112, "percent_change_of_axes_for_1_percent_of_volume": {"a": 0.34, "c": 0.31}}, "measured": ["Measured on Hf (hexagonal, P63/mmc): bulk modulus 110 GPa.", "Measured on Hf (P63/mmc): bulk modulus 108 GPa (298 K)."], "ground_state": {"method": "r²SCAN", "program": "dft", "energy_above_hull_meV_per_atom": 34, "magnetic_order": "none"}, "notes_on_the_results": {"notes": ["If it's really a metal, free electrons largely hide the infrared lines.", "A separate calculation of its harmonic spectrum, by frozen waves, found no imaginary mode at its own wavevectors.", "The remaining notes are on the crystal's structure and ground state.", "Another structure of this formula, a measured one (COD 1539076) in space group P6_3/mmc, lies 34 meV per atom below the crystal."]}, "run_times": {"this_property": ["r²SCAN relaxation in a fixed cell, 5 runs (3 atoms, 4,116 k-points, 1 step): 7 to 8 s each on 16 vCPUs (AMD EPYC), summing to 39 s.", "r²SCAN DFPT Γ-point phonons with their ground state, 3 runs (3 atoms, 3,549 k-points): 2.9 to 3.7 min each on 16 vCPUs (AMD EPYC), summing to 9.9 min.", "Together these used 2.8 vCPU-hours."]}}